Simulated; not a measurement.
{"formula": "LaGe", "space_group": "Pnma", "property": "a calculation that gave no result", "of": {"calculation": "magnetocrystalline anisotropy", "settings": {"functional": "r2SCAN", "self-consistent": false}}, "method": {"name": "magnetocrystalline anisotropy, for the crystal as relaxed in r²SCAN", "program": "dft"}, "notes": ["The remaining notes are on the crystal's structure and ground state.", "A real form can lie above another if it is made at high pressure or temperature. DFT can also misrank two forms, as r²SCAN puts rutile above anatase, and hcp Co above bcc."], "caution": "The crystal's structure or ground state is in some doubt; see the notes after the results.", "structure": {"cell": {"a": 8.495, "b": 4.147, "c": 6.13}, "sites": [["La", "4c", 0.1809, 0.25, 0.1169], ["Ge", "4c", 0.0359, 0.25, 0.6297]], "relaxed_in": "r²SCAN", "starting_structure": "a calculated one from the Materials Project"}, "ground_state": {"method": "r²SCAN", "program": "dft", "energy_above_hull_meV_per_atom": 14, "magnetic_order": "antiferromagnetic", "kind_of_order_is_decided_in_this_method": false}, "notes_on_the_results": {"notes": ["The anisotropy is not settled, since the spins' response to spin–orbit coupling could not be solved.", "The remaining notes are on the crystal's structure and ground state.", "The crystal lies 14 meV per atom above another structure of this formula, a measured one (COD 7222537) in space group Cmcm.", "The magnetic order is undecided, since the lowest states are too close to rank with confidence. Only some starts reach its moments, and DFT often gives such a metal moments that the real one lacks, so this one's may not be real."]}, "run_times": {"this_calculation": ["r²SCAN single point with force-theorem magnetic anisotropy, stopped by an error, 2 runs (8 atoms, 250 k-points, spin-polarised): 75 s to 2.2 min each on 16 vCPUs (AMD EPYC)."]}}